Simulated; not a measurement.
{"material": "amorphous Al₆₆Mg₂₂Zr₁₂ oxide", "nominal_atomic_percent": {"Al": 26.94, "Mg": 8.98, "O": 59.18, "Zr": 4.9}, "how_its_cells_were_made": "The learned potential PET-MAD-S 1.6 cooled 6 melts of about 100 atoms (starting temperature 3100 to 3600 K) at 68 to 78 K/ps, with its pressure corrected to DFT's, to 45% of their starting temperature, and then to 300 K in a few ps. VASP, in r²SCAN+rVV10 without spin, then relaxed each glass's atoms and volume at 0 K. Springs kept the hot anions from pairing. So fast a quench leaves more disorder than a real glass has, and the composition may really crystallise or unmix.", "cell": "Number 2 of 6. One cell's values scatter about the glass's.", "atoms_in_the_cell": {"Al": 28, "Mg": 9, "O": 61, "Zr": 5}, "structure": {"method": "A learned potential's quench, last relaxed in r²SCAN+rVV10 by our DFT code.", "cubic_cell_side_angstrom": 10.566, "positions_angstrom": {"Al": [[9.34, 3.02, 4.24], [3.46, 3.71, 10.49], [5.71, 9.07, 5.49], [5.23, 9.46, 0.29], [2.65, 9.41, 6.33], [8.53, 9.7, 0.54], [0.3, 2.98, 8.89], [4.92, 0.31, 2.93], [5.95, 3.57, 4.1], [8.86, 9.64, 7.98], [5.46, 5.42, 6.59], [7.92, 1.91, 2.15], [10.23, 0.84, 3.06], [9.68, 8.28, 3.4], [2.71, 6.96, 5.04], [5.18, 2.69, 8.26], [6.69, 7.53, 8.85], [0.5, 5.56, 3.76], [8.2, 5.09, 2.68], [9.3, 4.32, 7.1], [1.32, 1.86, 5.95], [10.53, 3.88, 1.42], [7.04, 7.55, 1.29], [8.04, 7.23, 6.18], [5.86, 1.96, 0.48], [2.73, 0.78, 1.2], [0.27, 0.48, 0.27], [2.53, 0.73, 8.44]], "Mg": [[4.08, 1.51, 5.7], [4.09, 7.59, 7.95], [10.41, 9.26, 5.72], [5.98, 0.01, 8.41], [8.28, 1.95, 9.34], [1.63, 5.47, 9.77], [8.91, 5.47, 9.86], [10.52, 7.46, 1.01], [5.62, 6.51, 3.96]], "O": [[4.19, 8.69, 6.25], [7.39, 3.56, 3.06], [5.54, 9.65, 3.9], [9.71, 2.66, 2.38], [0.38, 7.08, 2.92], [5.83, 2.13, 5.07], [6.05, 1.44, 2.18], [10.41, 8.85, 7.71], [9.11, 3.74, 8.77], [10.15, 1.57, 9.71], [3.82, 6.11, 6.18], [2.06, 0.56, 10.14], [1.09, 0.79, 1.87], [9.47, 4.85, 3.99], [0.53, 4.2, 7.34], [8.78, 3.08, 5.95], [7.53, 2.45, 0.47], [10.56, 6.6, 9.79], [2.33, 0.43, 5.83], [7.79, 8.26, 7.66], [8.07, 10.34, 9.38], [4.46, 4.1, 3.3], [9.17, 7.83, 5.01], [1.65, 8.27, 5.53], [8.44, 5.78, 7.0], [7.53, 6.9, 10.24], [8.83, 8.19, 1.81], [6.79, 1.97, 7.95], [6.86, 9.32, 0.97], [0.73, 3.83, 10.44], [2.51, 9.52, 8.11], [5.37, 8.74, 9.15], [6.33, 10.35, 6.49], [9.09, 0.47, 1.55], [1.24, 1.79, 7.73], [5.7, 6.38, 8.01], [3.58, 1.31, 3.57], [9.07, 0.12, 6.57], [5.11, 7.66, 1.01], [3.18, 2.52, 1.23], [3.66, 7.0, 3.56], [1.61, 5.56, 5.09], [2.69, 3.92, 8.9], [2.64, 3.04, 5.54], [6.2, 4.98, 5.09], [4.1, 1.32, 7.82], [1.23, 4.37, 2.61], [6.99, 6.34, 2.58], [0.35, 2.05, 4.49], [6.46, 7.5, 5.44], [5.32, 0.56, 10.17], [8.43, 1.38, 3.95], [10.32, 9.35, 10.52], [2.33, 6.7, 8.35], [10.34, 9.83, 3.81], [9.26, 5.12, 1.27], [5.07, 3.19, 9.99], [1.96, 7.91, 0.5], [4.68, 3.95, 7.17], [3.17, 5.31, 0.6], [3.98, 10.13, 1.54]], "Zr": [[3.36, 7.04, 1.55], [1.1, 8.21, 9.07], [7.55, 1.32, 5.93], [2.82, 3.14, 3.31], [2.57, 4.61, 6.97]]}}, "density": {"method": "The volume that VASP's r²SCAN+rVV10 gave after the learned potential's quench.", "known_error": "It was 4% from the measured density (root mean square) in 45 oxide glasses and dense films.", "g_per_cm3": 3.39}, "thermal_conductivity": {"method": "Calculated by the harmonic theory of Allen and Feldman, in r²SCAN+rVV10 without spin, by our plane-wave PAW DFT code. That relaxed the cell's atoms again at its volume, to 0.003 eV/Å, and found its force constants by perturbation theory, at 500 eV and Γ. They were interpolated to 4×4×4 wavevectors, with the long-ranged forces of the Born charges. A mode's diffusivity sums its couplings to the others by the heat flux, and we gave that sum's delta function a Gaussian's standard deviation of 1.4 meV, which is four spacings of the lower half of the modes. The modes have Bose–Einstein statistics, and the structure is frozen at every temperature. Anharmonicity, the long free paths of sound waves, any electrons' heat and a film's interfaces are left out.", "known_error": "It usually reads low, and it failed its check on films. For about 55 bulk oxide glasses at room temperature, it gave a median 0.8 of the measured value, and 0.65 to 1.1 for eight in ten. About a quarter of those were measured as diffusivities, which we multiplied by our own heat capacities. For 19 oxide and nitride films the median was 0.8 too, but that range was 0.5 to 1.6, and it predicted the changes between one laboratory's films no better than assuming none. In–Zn and In–Ga–Zn oxides read 0.45 to 0.75, and no oxide of Hf or Zr could be checked. Other temperatures are nearly unchecked, and the cold values can be much lower still, as Si₃N₄'s was at 100 K.", "at_300_k_w_per_m_k": 1.36, "along_x_y_and_z_at_300_k_w_per_m_k": [1.34, 1.34, 1.41], "by_temperature_w_per_m_k": {"100 K": 0.569, "150 K": 0.871, "200 K": 1.09, "250 K": 1.25, "300 K": 1.36, "400 K": 1.5, "500 K": 1.59, "600 K": 1.64}}, "dielectric_response": {"method": "Perturbation theory in r²SCAN+rVV10 by our DFT code, on a shifted 2×2×2 mesh, with the ions' part from the harmonic modes at Γ. One soft mode can dominate that part in a cell.", "known_error": "These weren't themselves checked against measurements. In 356 oxide cells both constants were a median 2% above those of a method in VASP, whose static constant erred by about 25% against measured oxides. That one was 1.6 to 1.8 times too high for five of nine films with much La or Zr, and only 0.4 to 0.6 of the four highest measured constants, those of Nb₂O₅, SrTa₂O₆, LaLuO₃ and a bismuth borate.", "electronic_dielectric_constant": 3.01, "static_dielectric_constant": 10.9, "mean_born_charges_e": {"Al": 2.76, "Mg": 2.04, "O": -1.94, "Zr": 4.61}}, "run_times": ["r²SCAN+rVV10 relaxation, perturbation theory with a field and Allen–Feldman sums in our DFT code (103 atoms): 374 s on 16 vCPUs (AMD EPYC)."]}